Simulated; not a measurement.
{"formula": "BaBiO3", "space_group": "P2_1/c", "property": "point defect", "of": {"defect": "F on O's site", "site": ["O", "4e", 0.3103, 0.0071, 0.2395]}, "method": {"name": "r²SCAN supercell at one k-point, searched from several starting structures in PBEsol, relaxed in VASP, given its energies by single points in our DFT code, corrected for its size, and set against HSE06's band edges", "program": "VASP 6.6.1 for the supercells' structures, with our DFT code for their energies, our DFT code for the band edges and the permittivity, and pydefect 0.10.1 for the correction", "known_error": "Twenty donors' levels were 0.15 eV from measured ones on average, but the seven deeper than 0.1 eV were 0.4 off and the worst 1.4; formation energies were 0.5 eV off for Schottky and Frenkel pairs, nearly all in halides, and a like calculation of neutral oxygen vacancies was 0.8 eV off. All those tests but the oxygen vacancies' had VASP's energies for the supercells, and not our DFT code's. The cells weren't relaxed again in our DFT code, which would usually change the energies only slightly."}, "notes": ["F₂ and O₂ are taken as no richer than at 1000 K and 1 bar, and all else is at 0 K.", "Only the nearest neighbours are listed, so longer bonds may be left out."], "caution": "Some of these results are doubtful; see the notes after them.", "structure": {"cell": {"a": 6.2, "b": 6.154, "c": 10.645, "beta": 125.31}, "sites": [["Ba", "4e", 0.243, 0.0103, 0.7491], ["Bi", "2a", 0, 0, 0], ["Bi", "2d", 0.5, 0, 0.5], ["O", "4e", 0.1871, 0.2455, 0.461], ["O", "4e", 0.2127, 0.7295, 0.4616], ["O", "4e", 0.3103, 0.0071, 0.2395]], "relaxed_in": "r²SCAN", "starting_structure": "a measured one from the Crystallography Open Database"}, "values": {"host_band_gap_eV": 0.7, "stable_charges": [1, 0], "further_charges_may_be_stable": true, "transition_levels": [{"charges": "+1/0", "above_valence_band_eV": null, "below_conduction_band_eV": null}], "formation_energy_with_fermi_level_at_valence_band_top_eV": {"+1": 0.39, "0": null}, "formation_energy_with_fermi_level_in_mid_gap_eV": 0.74, "growth_for_these_energies": {"favours_the_defect": "most", "chemical_potentials_from_elements_at_0_K_eV": {"F": -3.81, "O": -1.1}, "in_equilibrium_with": ["solid BaF₂ from the Materials Project", "solid BaBi₂O₄ (structure by analogy)"]}}, "ground_state": {"method": "r²SCAN", "program": "our DFT code", "energy_above_hull_meV_per_atom": 0, "magnetic_order": "none"}, "notes_on_the_results": {"notes": ["Charges from +1 to −1 were calculated, in a supercell of 80 atoms whose images lie 12.3 Å apart. There, at one mean-value k-point, away from Γ, VASP relaxed eleven defect structures with PBEsol, and then, with r²SCAN, the best at each charge that the defect held. A relaxation stops, often at its first step in the second functional, once it is predicted to gain under 4 meV more in the first or 8 meV in the second, and that gain is counted. One that runs out of steps may have up to 50 meV left. The size correction (after Kumagai and Oba) uses a static permittivity of 31 to 39 by axis. Of three sites it is on the one that is lowest at a charge of +1, by 0.03 and 0.03 eV in PBEsol. Its other charges were started only there, and on another site its levels may differ.", "Aligned by the mean electrostatic potential, HSE06's valence-band top lies 0.32 eV below r²SCAN's, and its conduction-band bottom 0.09 eV above r²SCAN's, whose gap is 0.29 eV with the supercell's settings. These values leave out spin–orbit coupling, which narrows the ground state's gap by 0.08 eV. Unless it is said below, a deep level stays put while those edges move, so its depth changes by that edge's shift.", "The formation energies and levels are from single points in our DFT code with r²SCAN, at the same k-point, on the structures that VASP relaxed: the perfect cell's and the defect's at charges of +1, 0 and −1. The elements' energies are our DFT code's too, as the chemical potentials are. The structures, the spins, the orbitals that decide which states count and the band masses are VASP's. So are r²SCAN's own gap and band edges above.", "The level (+1/0) isn't settled: at a charge of 0, not every starting structure settled in the search for a distortion that traps its electron. Whatever that state's energy, the charges +1 and −1 cross 0.70 eV above the valence-band top and 0.00 eV below the conduction-band bottom, so the donor level is at least that deep. It isn't known whether the defect can turn negative.", "At a charge of +1, it has 2 Bi at 2.29 to 2.46 Å and 1 Ba at 2.68 Å, where O had 2 Bi at 2.13 to 2.30 Å and 1 Ba at 2.70 Å.", "These further numbers aren't settled. A state at a charge of 0 isn't counted, since a carrier might trap itself more deeply. If it is counted, then by r²SCAN's own states, at +1, 0 and −1, (+1/0) lies 0.10 eV inside the conduction band.", "These numbers aren't settled, and are only for information. With the Fermi level at the valence-band top, the formation energy came out at 1.09 eV or less at a charge of 0. A bound isn't a run's energy, but that of the next charge with a weakly bound carrier added.", "With the Fermi level at the valence-band top, the formation energy is 1.79 eV at a charge of −1. By these runs that charge is never stable, and in a larger cell the defect may not keep it.", "The remaining notes are on the crystal's structure and ground state.", "In r²SCAN, a gap as narrow as this crystal's is often half the real one, or less."]}, "run_times": {"this_property": ["Our DFT code, r²SCAN single point, 5 runs: from 12 s (20 atoms, 36 k-points) to 77 s (80 atoms, 1 k-point, spin-polarised) on 4 vCPUs, summing to 3.9 min.", "Our DFT code, r²SCAN single point (20 atoms, 108 k-points): 12 s on 16 vCPUs (AMD EPYC).", "Our DFT code, HSE06 single point with band energies (20 atoms, 48 k-points, bands at 7 k-points): 5.0 min on 16 vCPUs (AMD EPYC).", "Our DFT code, r²SCAN single point with band energies (20 atoms, 75 k-points, bands at 4 k-points): 9 s on 16 vCPUs (AMD EPYC).", "Our DFT code, r²SCAN DFPT Γ-point phonons, permittivity and Born charges with their ground state (20 atoms, 72 k-points, 384-point k-mesh for the density and further k-points of its own for the field's response): 4.7 min on 16 vCPUs (AMD EPYC).", "pydefect, finite-size charge corrections, 10 runs: 2 s each on 4 vCPUs (Intel Xeon), summing to 20 s.", "Its runs, timed or not, include those on the perfect crystal, and any on an element, but not those behind its hull of competing phases."]}}